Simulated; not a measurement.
{"material": "amorphous Sn₅₂In₄₈ oxide", "family": "amorphous oxide semiconductors", "design": {"base": "In", "second": "Sn", "second_percent": 52, "third": null, "third_percent": 0, "fourth": null, "fourth_percent": 0}, "nominal_atomic_percent": {"In": 17.39, "O": 63.77, "Sn": 18.84}, "method": "One cell of this glass, which learned potentials quenched from the melt and DFT then relaxed. One cell's values scatter about the glass's. Springs kept the hot anions from pairing. So fast a quench leaves more disorder than a real glass has, and the composition may really crystallise or unmix. VASP then calculated the cells in r²SCAN+rVV10 at one k-point, without spin. A cell counts as relaxed if no force is over 0.15 eV/Å. A learned potential proposes how the ions follow a strain or a field, and directions in which it slides are pinned. That can leave one cell's modulus a fifth too high. The moduli are Voigt's averages, an upper bound. Neighbours are counted within 1.32 times the cation's usual distance to its three nearest anions, and their means are over the cations. The mean bond length averages each kind of bond's median. The formation energy is from the elements' crystals and molecules, whose runs had their own cutoff and k-meshes, with no correction. The electrons' responses are plain r²SCAN's. ε∞ is from our DFT code, by perturbation theory on a 3×3×3 mesh, with the cells as VASP had relaxed them. The ions' part of κ is VASP's, with Born charges from a finite field at one k-point. The spectrum is VASP's, of independent electrons on a 3×3×3 mesh, with the empty bands raised by HSE06's shift. Tauc's line is fitted where α is 30,000 to 200,000 per cm, and no gap is given where it ends well below the cells' lowest transitions. The index is at 633 nm, from our DFT code's ε∞, with that spectrum's dispersion.", "check_against_measurements": {"summary": "Against measurements on dense films and bulk glasses of oxides and oxynitrides, this method's mean error, and its root-mean-square error in a change, were: density 1% low and 5% (45 cases); Young's modulus 18% low and 21% (29 cases); index 1% high and 3% (34 cases); dielectric constant κ 3% low and 37% (76 cases); Tauc gap 13% low and 23% (31 cases, and 1 with no value). Over amorphous materials of all sorts, they were 1% high and 2% for 50 bond lengths, and 1% high and 13% for 53 coordination numbers. No formation energy or thermal conductivity was compared. Those cases had ε∞ from VASP's finite field at one k-point, so the index and κ with our DFT code's ε∞ haven't been compared with measurements.", "properties": {"density": {"bar": "met", "least_change_taken_as_resolved": "12%"}, "Young's modulus": {"bar": "missed, with an error in a change of 21% (23% among films), against a bar of 11% and 64% for predicting no change", "least_change_taken_as_resolved": "26%"}, "refractive index": {"bar": "missed, with an error in a change of 4.1% among films, against a bar of 3.5% and 19% for predicting no change", "least_change_taken_as_resolved": "7%"}, "dielectric constant κ": {"bar": "missed, with an error in a change of 37% (45% among films), against a bar of 15% and 90% for predicting no change", "least_change_taken_as_resolved": "57%"}, "mean bond length": {"bar": "missed, with an error in a change of 2.7% among films, against a bar of 2% and 22% for predicting no change", "least_change_taken_as_resolved": "4%"}, "mean coordination number": {"bar": "missed, with an error in a change of 13% (15% among films), against a bar of 10% and 69% for predicting no change", "least_change_taken_as_resolved": "17%"}}}, "atoms_in_the_cell": {"In": 18, "O": 65, "Sn": 19}, "density_g_per_cm3": 6.552, "youngs_modulus_gpa": 112.763, "mean_coordination": 5.811, "mean_bond_length_angstrom": 2.114, "formation_energy_ev_per_atom": -1.762, "static_dielectric_constant": 15.09, "refractive_index": 2.128, "bulk_modulus_gpa": 101.614, "shear_modulus_gpa": 42.874, "electronic_dielectric_constant": 4.282, "hse06_gap_between_levels_at_gamma_ev": 2.213, "failures": [], "structure_from_the_learned_potential": {"cubic_cell_side_angstrom": 11.082, "positions_angstrom": {"In": [[1.222, 0.261, 9.392], [4.147, 6.498, 4.26], [5.035, 5.762, 8.164], [1.446, 2.142, 1.936], [3.394, 3.528, 10.517], [10.451, 8.983, 6.939], [9.941, 2.74, 10.951], [3.15, 9.074, 7.141], [9.289, 1.689, 5.506], [1.692, 5.679, 1.403], [9.172, 4.261, 2.518], [6.639, 2.328, 0.246], [7.15, 7.328, 2.907], [4.336, 3.87, 2.543], [8.209, 3.442, 8.248], [4.525, 7.567, 0.785], [2.082, 5.562, 7.299], [1.621, 9.812, 1.978]], "O": [[7.065, 0.299, 8.083], [8.875, 6.277, 2.356], [4.869, 2.114, 7.143], [8.6, 0.703, 3.53], [8.978, 6.113, 7.803], [10.375, 7.39, 5.513], [10.271, 4.617, 4.279], [2.024, 9.406, 8.987], [6.604, 4.399, 9.084], [5.224, 2.842, 4.123], [8.133, 1.884, 10.011], [8.029, 3.962, 0.653], [7.584, 8.855, 4.448], [0.19, 4.83, 6.637], [5.839, 5.437, 3.452], [10.307, 7.991, 9.027], [7.835, 9.715, 9.85], [4.933, 6.226, 10.199], [5.225, 5.353, 6.087], [9.994, 3.959, 9.329], [1.141, 6.252, 9.061], [4.903, 8.225, 5.513], [7.179, 1.644, 5.623], [5.132, 8.124, 2.895], [2.163, 6.12, 5.083], [1.237, 0.411, 3.248], [3.252, 10.605, 5.449], [0.224, 2.072, 5.12], [2.462, 7.598, 0.497], [0.191, 9.046, 0.562], [3.52, 2.238, 1.344], [4.843, 9.616, 10.962], [2.541, 3.702, 6.149], [8.61, 8.912, 2.049], [5.242, 1.07, 10.263], [9.307, 1.81, 7.583], [3.438, 4.258, 8.541], [8.342, 8.889, 7.103], [3.677, 10.497, 2.378], [1.272, 9.096, 6.001], [10.969, 6.421, 0.203], [10.591, 10.501, 8.26], [6.384, 7.496, 8.013], [2.582, 8.468, 3.541], [8.24, 3.955, 6.192], [7.738, 3.268, 3.608], [2.055, 3.716, 3.228], [5.752, 10.922, 4.59], [4.85, 10.176, 7.739], [10.53, 0.895, 10.308], [1.598, 3.904, 0.379], [3.415, 7.09, 7.623], [10.511, 2.82, 1.803], [2.56, 1.9, 9.423], [6.084, 1.026, 1.761], [10.954, 9.03, 3.258], [5.284, 3.925, 0.508], [2.097, 0.155, 0.406], [0.491, 6.617, 2.764], [10.216, 10.653, 5.391], [8.396, 6.507, 10.289], [1.741, 0.822, 7.166], [7.688, 6.293, 5.154], [6.489, 6.945, 1.003], [3.605, 5.811, 2.203]], "Sn": [[6.706, 5.403, 10.884], [1.231, 0.194, 5.281], [4.305, 9.605, 4.014], [10.162, 7.666, 1.653], [5.765, 0.527, 6.526], [9.168, 9.904, 3.734], [9.508, 5.595, 5.916], [0.998, 3.943, 4.906], [10.257, 5.884, 9.416], [9.008, 0.349, 8.96], [6.688, 1.451, 3.62], [4.147, 0.366, 0.755], [8.188, 7.925, 8.896], [2.999, 2.395, 7.547], [1.136, 8.026, 10.123], [6.862, 7.906, 6.077], [0.984, 7.661, 4.434], [5.916, 10.391, 9.454], [6.552, 4.31, 4.989]]}}, "structure_relaxed_by_dft": {"cubic_cell_side_angstrom": 11.076, "positions_angstrom": {"In": [[1.233, 0.266, 9.379], [4.123, 6.516, 4.247], [5.032, 5.774, 8.169], [1.435, 2.127, 1.929], [3.397, 3.529, 10.512], [10.451, 8.98, 6.93], [9.954, 2.752, 10.939], [3.152, 9.074, 7.132], [9.302, 1.693, 5.51], [1.677, 5.663, 1.391], [9.165, 4.258, 2.516], [6.651, 2.321, 0.264], [7.145, 7.342, 2.906], [4.324, 3.862, 2.55], [8.187, 3.43, 8.239], [4.513, 7.56, 0.796], [2.084, 5.549, 7.298], [1.625, 9.787, 1.964]], "O": [[7.084, 0.277, 8.08], [8.868, 6.279, 2.381], [4.889, 2.112, 7.152], [8.594, 0.713, 3.524], [8.973, 6.121, 7.798], [10.363, 7.381, 5.512], [10.256, 4.601, 4.28], [2.036, 9.406, 8.973], [6.602, 4.417, 9.072], [5.202, 2.83, 4.14], [8.136, 1.881, 10.012], [8.037, 3.966, 0.651], [7.599, 8.868, 4.452], [0.187, 4.828, 6.637], [5.809, 5.434, 3.46], [10.304, 7.995, 9.029], [7.836, 9.7, 9.867], [4.907, 6.218, 10.206], [5.212, 5.352, 6.098], [9.97, 3.966, 9.315], [1.138, 6.253, 9.055], [4.901, 8.244, 5.523], [7.19, 1.654, 5.629], [5.135, 8.127, 2.902], [2.144, 6.091, 5.07], [1.244, 0.4, 3.233], [3.24, 10.627, 5.425], [0.242, 2.076, 5.106], [2.449, 7.612, 0.503], [0.181, 9.026, 0.551], [3.513, 2.228, 1.348], [4.83, 9.596, 10.945], [2.542, 3.683, 6.138], [8.607, 8.923, 2.029], [5.271, 1.052, 10.266], [9.316, 1.812, 7.583], [3.434, 4.26, 8.535], [8.344, 8.886, 7.102], [3.681, 10.466, 2.357], [1.278, 9.077, 5.999], [10.938, 6.373, 0.219], [10.596, 10.497, 8.254], [6.371, 7.518, 8.024], [2.598, 8.442, 3.558], [8.227, 3.959, 6.186], [7.698, 3.285, 3.583], [2.044, 3.718, 3.205], [5.754, 10.92, 4.599], [4.844, 10.182, 7.736], [10.547, 0.903, 10.308], [1.576, 3.884, 0.355], [3.407, 7.086, 7.602], [10.496, 2.8, 1.811], [2.614, 1.874, 9.425], [6.072, 1.022, 1.774], [10.949, 9.026, 3.259], [5.288, 3.911, 0.515], [2.097, 0.142, 0.395], [0.492, 6.619, 2.758], [10.218, 10.655, 5.385], [8.384, 6.506, 10.29], [1.746, 0.829, 7.162], [7.671, 6.302, 5.161], [6.484, 6.942, 1.009], [3.595, 5.803, 2.18]], "Sn": [[6.694, 5.397, 10.887], [1.23, 0.203, 5.273], [4.304, 9.614, 4.013], [10.149, 7.652, 1.647], [5.791, 0.528, 6.534], [9.167, 9.912, 3.716], [9.496, 5.589, 5.913], [1.004, 3.956, 4.895], [10.247, 5.887, 9.413], [9.019, 0.352, 8.963], [6.68, 1.459, 3.628], [4.142, 0.363, 0.743], [8.187, 7.924, 8.896], [3.014, 2.391, 7.544], [1.142, 8.032, 10.103], [6.855, 7.921, 6.08], [0.979, 7.65, 4.434], [5.921, 10.365, 9.451], [6.527, 4.312, 4.994]]}}, "run_times": ["melt and quench on the learned potential PET-MAD-S 1.6 (97 atoms): 3,631 s on 16 vCPUs (Intel Xeon).", "r²SCAN response to a field in our DFT code, 4 runs (97 to 102 atoms): 27 to 31 s each on one H100."]}